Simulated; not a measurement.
{"series": "Ir(CH3C(O)CC(CH3)O)(acac)* → Ir(acac)* + CH3C(O)CC(CH3)O* (acac is acetylacetonate, C5H7O2), on the clean faces of conductors", "what_changes": "the face", "about": "These values are gathered from the members' own records, and the series may have further members that aren't given here. A pair of members is compared in the methods that have both. The methods disagree on it if two put it in opposite orders, each by more than any stated margin, and it's otherwise too close to tell if one is within that margin. Signs are counted likewise. A percentage is null where the mean size is within the margin. Agreement between methods doesn't show that they're right.", "quantities": [{"quantity": "the reaction's energy, in eV", "methods_and_checks": ["Plane-wave PAW DFT. rev-vdW-DF2 made the structures and vibrations, from starts that learned potentials proposed, and r²SCAN+rVV10, optB88-vdW and RPBE are single points on those structures. optB88-vdW is close kin to rev-vdW-DF2, so their agreement shows little, and RPBE has no dispersion, so it binds large fragments too weakly. A star marks what is adsorbed. Each fragment is alone in its cell on a clean face, where a film that grows is crowded and rough. Energies are electronic, with no zero-point energy unless they say so. Against 9 binding energies of H, O and small molecules on Ru, Rh and Ir, derived from measurements, the mean absolute error was 0.33 eV (29% of the mean size) in rev-vdW-DF2, 0.49 (43%) in r²SCAN+rVV10, 0.33 (29%) in optB88-vdW and 0.29 (25%) in RPBE. In rev-vdW-DF2, all of them were too strong. RPBE's error is mostly that of NH₃ and two alkanes, which it binds too weakly or not at all. In rev-vdW-DF2, 7 differences between them of over 0.2 eV (0.61 on average) were 25% off, and 100% had the right sign. So rev-vdW-DF2 missed our pass mark (0.2 eV and 25%, with differences under 50% off and 85% right in sign). Trends between faces are barely tested. No measured case had a halogen, a precursor or a large ligand, or was on Mo or a compound. In all 26 whole reactions that were checked against tabulated enthalpies (of metal halides, carbonyls and RuO₄), all four methods put the way from the gaseous precursor to the film too far uphill, by a mean 1.6 to 1.9 eV a molecule (47% to 57% of the mean size). Their spread doesn't show this error, and how it's shared among the steps is unknown."], "members": [{"member": "Ir(111)", "rev-vdW-DF2": 0.24, "r²SCAN+rVV10": 0.2, "optB88-vdW": 0.21, "RPBE": -0.28}, {"member": "Ir(211)", "rev-vdW-DF2": -0.26, "r²SCAN+rVV10": -0.26, "optB88-vdW": -0.21, "RPBE": -0.58}], "agreement": {"margin": 0.05, "all methods but RPBE": {"on_each_member's_sign": {"agree": 2, "disagree": 0}, "on_each_pair's_order": {"agree": 1, "disagree": 0}}, "all methods": {"on_each_member's_sign": {"agree": 1, "disagree": 1}, "on_each_pair's_order": {"agree": 1, "disagree": 0}}, "r²SCAN+rVV10 against rev-vdW-DF2": {"on_each_member's_sign": {"agree": 2, "disagree": 0}, "on_each_pair's_order": {"agree": 1, "disagree": 0}, "mean_difference": -0.02, "mean_absolute_difference_as_percent_of_the_mean_size": 8.0, "mean_absolute_difference_in_changes_between_members_as_percent_of_their_mean_size": 8.0}, "optB88-vdW against rev-vdW-DF2": {"on_each_member's_sign": {"agree": 2, "disagree": 0}, "on_each_pair's_order": {"agree": 1, "disagree": 0}, "mean_difference": 0.01, "mean_absolute_difference_as_percent_of_the_mean_size": 16.0, "mean_absolute_difference_in_changes_between_members_as_percent_of_their_mean_size": 16.0}, "RPBE against rev-vdW-DF2": {"on_each_member's_sign": {"agree": 1, "disagree": 1}, "on_each_pair's_order": {"agree": 1, "disagree": 0}, "mean_difference": -0.42, "mean_absolute_difference_as_percent_of_the_mean_size": 168.0, "mean_absolute_difference_in_changes_between_members_as_percent_of_their_mean_size": 40.0}}}, {"quantity": "the barrier, as the rise from the reactants to the highest of them, the top and the products, in eV", "methods_and_checks": ["Plane-wave PAW DFT. rev-vdW-DF2 made the structures and vibrations, from starts that learned potentials proposed, and r²SCAN+rVV10, optB88-vdW and RPBE are single points on those structures. optB88-vdW is close kin to rev-vdW-DF2, so their agreement shows little, and RPBE has no dispersion, so it binds large fragments too weakly. A star marks what is adsorbed. Each fragment is alone in its cell on a clean face, where a film that grows is crowded and rough. Energies are electronic, with no zero-point energy unless they say so. Against 15 barriers of small molecules on Ru, Rh, Ir and NiAl, derived from measurements (three are those of functionals that match molecular beams, one of them RPBE), the mean absolute error was 0.41 eV (46% of the mean size) in rev-vdW-DF2, 0.50 (55%) in r²SCAN+rVV10, 0.35 (39%) in optB88-vdW and 0.16 (18%) in RPBE. On average rev-vdW-DF2 put the 7 from the gas 0.56 eV (77%) too low, the 5 splittings on the surface 0.29 eV (31%) too low and the 3 recombinations 0.28 eV (22%) too high. In rev-vdW-DF2, 29 differences between them of over 0.2 eV (0.87 on average) were 58% off, and 86% had the right sign. So rev-vdW-DF2 missed our pass mark (0.2 eV and 25%, with differences under 50% off and 85% right in sign). RPBE met it. Trends between faces are barely tested. No measured case had a halogen, a precursor or a large ligand, or was on Mo or a silicide. In all 26 whole reactions that were checked against tabulated enthalpies (of metal halides, carbonyls and RuO₄), all four methods put the way from the gaseous precursor to the film too far uphill, by a mean 1.6 to 1.9 eV a molecule (47% to 57% of the mean size). Their spread doesn't show this error, and how it's shared among the steps is unknown."], "members": [{"member": "Ir(111)", "rev-vdW-DF2": 0.96, "r²SCAN+rVV10": 0.96, "optB88-vdW": 0.89, "RPBE": 0.7}, {"member": "Ir(211)", "rev-vdW-DF2": 0.82, "r²SCAN+rVV10": 0.81, "optB88-vdW": 0.86, "RPBE": 1.04}], "agreement": {"margin": 0.05, "all methods but RPBE": {"on_each_member's_sign": {"agree": 2, "disagree": 0}, "on_each_pair's_order": {"agree": 0, "disagree": 0, "too_close_to_tell": 1}}, "all methods": {"on_each_member's_sign": {"agree": 2, "disagree": 0}, "on_each_pair's_order": {"agree": 0, "disagree": 1}}, "r²SCAN+rVV10 against rev-vdW-DF2": {"on_each_member's_sign": {"agree": 2, "disagree": 0}, "on_each_pair's_order": {"agree": 1, "disagree": 0}, "mean_difference": -0.005, "mean_absolute_difference_as_percent_of_the_mean_size": 0.6, "mean_absolute_difference_in_changes_between_members_as_percent_of_their_mean_size": 7.1}, "optB88-vdW against rev-vdW-DF2": {"on_each_member's_sign": {"agree": 2, "disagree": 0}, "on_each_pair's_order": {"agree": 0, "disagree": 0, "too_close_to_tell": 1}, "mean_difference": -0.015, "mean_absolute_difference_as_percent_of_the_mean_size": 6.2, "mean_absolute_difference_in_changes_between_members_as_percent_of_their_mean_size": 78.6}, "RPBE against rev-vdW-DF2": {"on_each_member's_sign": {"agree": 2, "disagree": 0}, "on_each_pair's_order": {"agree": 0, "disagree": 1}, "mean_difference": -0.02, "mean_absolute_difference_as_percent_of_the_mean_size": 27.0, "mean_absolute_difference_in_changes_between_members_as_percent_of_their_mean_size": 342.9}}}]}